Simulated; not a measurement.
{"formula": "La2Ce2O5Se2", "space_group": "I4/mmm", "property": "spin–orbit splittings at the band edges", "method": {"name": "r²SCAN with spin–orbit coupling", "program": "dft", "known_error": "In our tests on 11 semiconductors with no atom heavier than tellurium, r²SCAN's split-off energies were typically 5% under the measured ones (in Carrier and Wei, arXiv:cond-mat/0403409), while its gaps are usually too narrow, and its spin splittings have had only one test against measurement (Sakano et al., arXiv:1205.3005)."}, "notes": ["The bands, and so the gap, were made self-consistent with spin–orbit coupling, with no atom moved.", "The crystal has an inversion, which with time reversal keeps every level twofold, so no band's spins are split."], "caution": "Some of these results are doubtful; see the notes after them.", "values": {"r²SCAN_gap_without_the_coupling_eV": 0.87, "r²SCAN_gap_with_the_coupling_eV": 0.66, "valence_top_at": "Γ", "conduction_bottom_at": "Γ", "valence_spin_splitting_meV": 0, "valence_spin_splitting_coefficient_α_eV_Å": 0, "conduction_spin_splitting_meV": 0, "conduction_spin_splitting_coefficient_α_eV_Å": 0}, "structure": {"cell": {"a": 4.233, "c": 25.703}, "sites": [["La", "4e", 0, 0, 0.3298], ["Ce", "4e", 0, 0, 0.0821], ["O", "2a", 0, 0, 0], ["O", "8g", 0, 0.5, 0.1098], ["Se", "4e", 0, 0, 0.2065]], "relaxed_in": "r²SCAN", "starting_structure": "a calculated one from the Alexandria database"}, "ground_state": {"method": "r²SCAN", "program": "dft", "energy_above_hull_meV_per_atom": 87, "magnetic_order": "none"}, "notes_on_the_results": {"notes": ["Without the coupling, the valence edge at Γ has three levels within 327 meV. With it, the second pair of levels there lies 171 meV lower than the first, and the third 554 meV lower. The closest fit to one threefold level has a split-off energy of 364 meV. That doesn't count as a value, since levels so far apart may be unrelated, and fit by chance.", "Without the coupling, the conduction edge isn't a threefold level that lies clear of the other bands, so it gets no split-off energy.", "The remaining notes are on the crystal's structure and ground state.", "At its size, the gap in r²SCAN is typically 20 to 40% too narrow, by our tests, and can be under half the real one."]}, "run_times": {"this_property": ["r²SCAN+SOC single point with band energies (11 atoms, 100 k-points, with a search for the band edges over many further k-points): 23 s on 16 vCPUs (Intel Xeon)."]}}